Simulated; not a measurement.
{"formula": "Li5MoO5", "space_group": "C2/m", "property": "electric field gradients and quadrupole couplings", "method": {"name": "r²SCAN+U (U = 2.7 eV on Mo)", "program": "dft", "known_error": "In our tests on 74 crystals, none a known magnet or with a U, 83 quadrupole couplings lay typically 10% from the measured ones, but small ones can be far off, and in four salts with nearly degenerate d orbitals Fe's Mössbauer splittings were mostly 1.6 to 3 times too large."}, "notes": ["The gradients are for atoms at rest. Vzz is the tensor's principal value of largest size. A coupling is the size of eQVzz/h, for the isotope's tabulated quadrupole moment Q (Stone, IAEA, INDC(NDS)-0833, 2021). A site's number counts its element's sites in the structure's order.", "The gradients are those of the magnetic state, whose order, uneven filling of the orbitals or slight distortion can give a site a gradient or an asymmetry that the structure's symmetry forbids. Where it makes a site's atoms differ, the largest is given. An NQR line leaves out the hyperfine field of that order, which would split it.", "The remaining notes are on the crystal's structure and ground state.", "The gap in r²SCAN+U may be too narrow, but a U on Mo or W can also open a gap in a crystal that is really a metal.", "r²SCAN+U can choose the wrong magnetic order, or give one to a crystal that really has none.", "A U can give moments to a compound with one d electron that really has none, as it does the metal SrVO₃, and VO₂, whose ions really pair."], "caution": "Some of these results are doubtful; see the notes after them.", "values": {"sites": {"Li1": {"Vzz_1e21_V_per_m2": -0.45, "asymmetry": 1.0, "isotope": "7Li", "quadrupole_coupling_size_MHz": 0.438, "highest_NQR_line_MHz": 0.253}, "Li2": {"Vzz_1e21_V_per_m2": 0.043, "asymmetry": 0.94, "Vzz_axis": "at 35° to its shortest bond (to O)", "isotope": "7Li", "quadrupole_coupling_size_MHz": 0.041, "highest_NQR_line_MHz": 0.023}, "Li3": {"Vzz_1e21_V_per_m2": -0.17, "asymmetry": 0.25, "Vzz_axis": "along b (towards a neighbouring O)", "isotope": "7Li", "quadrupole_coupling_size_MHz": 0.164, "highest_NQR_line_MHz": 0.083}, "Mo": {"Vzz_1e21_V_per_m2": -4.96, "asymmetry": 0.03, "isotope": "95Mo", "quadrupole_coupling_size_MHz": 2.64, "highest_NQR_line_MHz": 0.791}, "O1": {"Vzz_1e21_V_per_m2": 5.1, "asymmetry": 0.64, "isotope": "17O", "quadrupole_coupling_size_MHz": 3.16, "highest_NQR_line_MHz": 0.887}, "O2": {"Vzz_1e21_V_per_m2": 2.59, "asymmetry": 0.59, "isotope": "17O", "quadrupole_coupling_size_MHz": 1.6, "highest_NQR_line_MHz": 0.453}, "O3": {"Vzz_1e21_V_per_m2": -1.08, "asymmetry": 0.11, "isotope": "17O", "quadrupole_coupling_size_MHz": 0.667, "highest_NQR_line_MHz": 0.2}}}, "structure": {"cell": {"a": 9.67, "b": 4.002, "c": 5.769, "beta": 110.9}, "sites": [["Li", "2a", 0, 0, 0], ["Li", "4i", 0.2892, 0, 0.1659], ["Li", "4i", 0.3148, 0, 0.6341], ["Mo", "2c", 0, 0, 0.5], ["O", "2d", 0, 0.5, 0.5], ["O", "4i", 0.1455, 0, 0.3217], ["O", "4i", 0.1575, 0, 0.8127]], "relaxed_in": "r²SCAN+U (U = 2.7 eV on Mo)", "starting_structure": "a calculated one from the Alexandria database"}, "ground_state": {"method": "r²SCAN+U", "program": "dft", "energy_above_hull_meV_per_atom": 7, "magnetic_order": "antiferromagnetic"}, "notes_on_the_results": {"notes": ["Where the asymmetry is near 1, Vzz's sign and axis say little.", "The remaining notes are on the crystal's structure and ground state.", "Against the structure on which the magnetic orders were first compared, the lowest one's relaxation strains the crystal by up to 2.1% and shifts atoms by up to 0.06 Å.", "The electrons with a U may settle in several states, and this is the lowest that a search found in this cell."]}, "run_times": {"this_property": ["r²SCAN+U single point with electric field gradients (22 atoms, 210 k-points, spin-polarised): 49 s on 16 vCPUs (Intel Xeon)."]}}